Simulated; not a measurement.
{"formula": "Ta2O5", "space_group": "Cm", "property": "spin–orbit splittings at the band edges", "method": {"name": "r²SCAN with spin–orbit coupling", "program": "dft", "known_error": "In our tests on 11 semiconductors with no atom heavier than tellurium, r²SCAN's split-off energies were typically 5% under the measured ones (in Carrier and Wei, arXiv:cond-mat/0403409), while its gaps are usually too narrow, and its spin splittings have had only one test against measurement (Sakano et al., arXiv:1205.3005)."}, "notes": ["The bands, and so the gap, were made self-consistent with spin–orbit coupling, with no atom moved.", "Coordinates of k are in the reciprocal axes of the conventional cell.", "The remaining notes are on the crystal's structure and ground state.", "In a wide-gap oxide of Ti, V, Nb, Ta, Mo or W, the gap in r²SCAN is typically 0 to 15% below the measured edge of absorption, by our tests."], "caution": "The crystal's structure or ground state is in some doubt; see the notes after the results.", "structure": {"cell": {"a": 12.646, "b": 6.989, "c": 7.149, "beta": 121.84}, "sites": [["Ta", "2a", 0, 0, 0], ["Ta", "2a", 0.0483, 0, 0.5536], ["Ta", "2a", 0.4796, 0, 0.4523], ["Ta", "2a", 0.5438, 0, 0.0457], ["Ta", "4b", 0.2739, 0.2641, 0.0405], ["O", "2a", 0.0739, 0, 0.3191], ["O", "2a", 0.3158, 0, 0.161], ["O", "2a", 0.5091, 0, 0.7393], ["O", "2a", 0.5946, 0, 0.3662], ["O", "2a", 0.7285, 0, 0.1449], ["O", "2a", 0.8262, 0, 0.9457], ["O", "2a", 0.9562, 0, 0.7042], ["O", "4b", 0.1249, 0.208, 0.0603], ["O", "4b", 0.165, 0.1949, 0.737], ["O", "4b", 0.4238, 0.2005, 0.9943], ["O", "4b", 0.4255, 0.269, 0.3751]], "relaxed_in": "r²SCAN", "starting_structure": "a calculated one from the Materials Project"}, "values": {"r²SCAN_gap_without_the_coupling_eV": 3.6, "r²SCAN_gap_with_the_coupling_eV": 3.56, "valence_top_at": "near k = (0.75, 0, −0.71)", "conduction_bottom_at": "near k = (0, 0.42, 0.5)", "valence_spin_splitting_meV": 5, "conduction_spin_splitting_meV": 62}, "measured": ["Measured on Ta2O5 (phase not stated): band gap 4.0 eV.", "Measured on Ta2O5 (phase not stated): band gap 3.9 eV."], "ground_state": {"method": "r²SCAN", "program": "dft", "energy_above_hull_meV_per_atom": 56, "magnetic_order": "none"}, "notes_on_the_results": {"notes": ["Without the coupling, neither edge is a threefold level that lies clear of the other bands, so no split-off energy is given.", "Spins at the valence edge: the band's two branches lie 4.7 meV apart. The edge is a valley away from the k-points at which time reversal makes them meet, so it has no linear coefficient.", "Spins at the conduction edge: the band's two branches lie 62 meV apart, with their spins along [2 0 −3]. The edge is a valley away from the k-points at which time reversal makes them meet, so it has no linear coefficient. Of such points the band comes nearest to the edge at the zone-boundary point k = (0.5, 0.5, −0.5), 77 meV higher, near which its branches part by 2αk, with α of 0.22 eV Å roughly along [1 0 2] and 0.06 across it.", "The remaining notes are on the crystal's structure and ground state.", "The crystal lies 56 meV per atom above another structure of this formula, one built by analogy with a form of Nb₂O₅, in space group C2/c.", "Another structure of this formula, one from the Materials Project in space group C2/m, lies 42 meV per atom below the crystal."]}, "run_times": {"this_property": ["r²SCAN+SOC single point with band energies (21 atoms, 48 k-points, with a search for the band edges over many further k-points): 75 s on 16 vCPUs (AMD EPYC)."]}}